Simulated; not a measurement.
{"material": "amorphous Ti₀.₇Si₀.₃O₂ on GaN", "family": "amorphous insulators on GaN and silicon carbide", "design": {"channel": "GaN", "host": "Ti", "guest": "Si", "share": 0.3, "nitrogen": 0}, "what": "one cell of amorphous Ti₀.₇Si₀.₃O₂", "formula": "Ti25O72Si11", "method": "Quenched from the melt with the learned potential PET-MAD, which also gave the vibrations, and relaxed with its cell in r²SCAN (our DFT code). The gap with vibrations is from one snapshot, so its difference from the gap at rest is noisy. A gap is at Γ. It passes over one filled level for every 20 anions, and up to as many empty ones that are spread over fewer than ten atoms. The number of empty levels that are passed over is 1 in r²SCAN, 1 in HSE06, and in dielectric-dependent PBE0 1 at rest and 4 in the snapshot. So those four gaps may not all end on the same level. With 1 empty level passed over in each, and the same filled ones, the gaps would be 3.51, 4.72, 6.02 and 5.64 eV. Our DFT code is version 0.2.0, and VASP is version 6.6.1, in our patched build r10. PET-MAD gives forces in two ways, as the gradient of its energy and by a quicker direct prediction, which needn't agree with it. This cell was quenched with the gradient, and the glasses in the method's own check against measurements with the direct forces. The optical permittivity is from r²SCAN in VASP.", "check_against_measurements": {"summary": "Barriers for holes were compared with 18 photoemission values from three groups, mostly of simple oxides on GaN. A change of insulator within one group's values was 0.63 eV off, against 1.03 eV for predicting no change, but among the metal oxides alone it was hardly better than predicting no change. Barriers for electrons failed the same check (1.6 eV off, no better than no change), and oxynitrides, the interface's own dipole and the other properties are unchecked.", "properties": {"barrier for holes": {"bar": "missed, with an error in a change of 0.63 eV, where 0.5 was allowed and predicting no change gives 1.03", "least_change_taken_as_resolved": "0.65 eV"}}, "failed": {"barrier for electrons": "an error in a change of 1.63 eV, against a bar of 0.50 and 1.60 for predicting no change"}}, "known_limit": "Against 12 measured cases on GaN and SiC, ten of this method's conduction edges were within about 0.8 eV, as often high as low. MgO's was about 3 eV too low, and that of an oxide of Al and Ti 1.5 eV too high. So a change in the barrier for electrons between insulators was no better than predicting none.", "caveats": ["By our own rule, a cell is partly crystallised if its cations' strongest Bragg peak is over half a perfect crystal's. Glassy ones have 0.15 to 0.4 of it, and some lie between.", "The hybrid's gaps of these glasses can miss those of real films by about 2 eV either way. Silica's is 9.9 eV against a measured 8.9 (Afanas'ev and Stesmans, 2000), and MgO's barriers on GaN are 2.3 eV for holes and 0.1 for electrons, against a measured 1.2 and 2.8 (Supardan and colleagues, 2019)."], "quench_ps": 13.8, "partly_crystallised": false, "density_g_cm3": 2.531, "optical_permittivity_zz": 3.286, "gap_ev": {"r2scan": 3.508, "hse06": 4.72, "dielectric_dependent_pbe0": 6.022, "dielectric_dependent_pbe0_with_vibrations": 5.824}, "cations": {"Si": {"anions_around": 4.0, "median_bond_angstrom": 1.623}, "Ti": {"anions_around": 4.72, "median_bond_angstrom": 1.856}}, "largest_force_left_ev_angstrom": 0.035, "structure_from_learned_potential": {"lattice_angstrom": [[12.052, 0.0, 0.0], [0.0, 12.052, 0.0], [0.0, 0.0, 12.052]], "sites_fractional": [["Si", 0.3338, 0.0614, 0.0423], ["O", 0.329, 0.6264, 0.8266], ["O", 0.4661, 0.8553, 0.9445], ["Si", 0.9087, 0.1559, 0.5062], ["O", 0.5764, 0.2963, 0.4095], ["O", 0.0567, 0.7218, 0.3766], ["O", 0.0898, 0.8671, 0.0771], ["Ti", 0.6549, 0.6791, 0.1749], ["O", 0.8632, 0.9533, 0.0567], ["O", 0.9019, 0.7997, 0.9067], ["O", 0.472, 0.5072, 0.3898], ["O", 0.2998, 0.3855, 0.2801], ["O", 0.6045, 0.4944, 0.5612], ["O", 0.28, 0.4143, 0.8501], ["Ti", 0.5283, 0.1822, 0.3163], ["Si", 0.2571, 0.7269, 0.7719], ["Ti", 0.0963, 0.5773, 0.3818], ["O", 0.486, 0.3404, 0.6569], ["Si", 0.2989, 0.5316, 0.9171], ["Ti", 0.0287, 0.3897, 0.5982], ["O", 0.8875, 0.1599, 0.9686], ["Si", 0.8653, 0.4899, 0.7996], ["Ti", 0.1547, 0.9779, 0.1629], ["O", 0.7243, 0.2914, 0.0501], ["O", 0.4326, 0.0421, 0.758], ["O", 0.1663, 0.0446, 0.6906], ["O", 0.2903, 0.7327, 0.0742], ["Ti", 0.0259, 0.5264, 0.9768], ["O", 0.0186, 0.6702, 0.0541], ["O", 0.5882, 0.1607, 0.6015], ["O", 0.673, 0.7094, 0.5368], ["O", 0.6853, 0.0769, 0.9997], ["Ti", 0.2562, 0.2533, 0.2265], ["Ti", 0.4152, 0.8175, 0.0776], ["O", 0.0321, 0.0564, 0.1935], ["Ti", 0.9066, 0.8084, 0.0548], ["O", 0.3214, 0.3105, 0.4967], ["O", 0.1702, 0.2132, 0.854], ["O", 0.6259, 0.5632, 0.0868], ["Ti", 0.5771, 0.6146, 0.4587], ["Si", 0.8833, 0.8817, 0.8006], ["O", 0.3397, 0.2229, 0.7287], ["Si", 0.8121, 0.0472, 0.9706], ["Ti", 0.6007, 0.3264, 0.5547], ["Ti", 0.0468, 0.3674, 0.1847], ["Ti", 0.6858, 0.8233, 0.6297], ["O", 0.0006, 0.9182, 0.7457], ["Ti", 0.1534, 0.7365, 0.0111], ["O", 0.7041, 0.346, 0.6658], ["O", 0.17, 0.3369, 0.1148], ["Ti", 0.2591, 0.1056, 0.791], ["Ti", 0.4988, 0.1856, 0.7361], ["Ti", 0.6434, 0.4745, 0.7154], ["O", 0.057, 0.4942, 0.2673], ["Ti", 0.3277, 0.3586, 0.6318], ["O", 0.8275, 0.3887, 0.8778], ["O", 0.3327, 0.501, 0.5789], ["O", 0.9353, 0.2544, 0.1974], ["O", 0.0526, 0.4996, 0.5025], ["O", 0.449, 0.1212, 0.0327], ["O", 0.6413, 0.6414, 0.3206], ["O", 0.8187, 0.99, 0.8471], ["O", 0.9536, 0.4279, 0.0726], ["O", 0.1644, 0.7639, 0.8629], ["O", 0.0665, 0.4037, 0.8868], ["O", 0.9615, 0.0806, 0.6036], ["O", 0.5204, 0.3371, 0.0362], ["O", 0.2484, 0.5782, 0.4039], ["O", 0.1594, 0.3558, 0.6854], ["O", 0.181, 0.5692, 0.9753], ["Ti", 0.8551, 0.3041, 0.0047], ["O", 0.337, 0.8312, 0.7464], ["O", 0.5733, 0.8342, 0.7296], ["O", 0.2815, 0.0292, 0.9218], ["O", 0.5884, 0.0705, 0.4025], ["O", 0.5673, 0.4798, 0.8448], ["O", 0.5966, 0.1792, 0.1897], ["O", 0.9365, 0.5782, 0.8717], ["O", 0.5661, 0.2085, 0.8554], ["O", 0.3784, 0.1807, 0.2814], ["O", 0.4556, 0.688, 0.521], ["O", 0.2666, 0.7902, 0.4617], ["O", 0.2342, 0.1188, 0.117], ["O", 0.7625, 0.5578, 0.746], ["O", 0.9392, 0.4456, 0.696], ["O", 0.6839, 0.9578, 0.562], ["Si", 0.0521, 0.9889, 0.6444], ["Ti", 0.5387, 0.4735, 0.995], ["O", 0.3337, 0.9451, 0.1163], ["O", 0.3965, 0.5268, 0.0057], ["O", 0.1763, 0.9277, 0.2985], ["O", 0.5343, 0.7711, 0.1547], ["Ti", 0.3112, 0.6613, 0.5327], ["O", 0.2164, 0.6844, 0.6521], ["Ti", 0.589, 0.1934, 0.0343], ["Si", 0.1661, 0.3432, 0.8258], ["Ti", 0.4589, 0.8973, 0.7989], ["Si", 0.6589, 0.0793, 0.5157], ["O", 0.0784, 0.915, 0.536], ["O", 0.8141, 0.8171, 0.7065], ["O", 0.1153, 0.2376, 0.2964], ["O", 0.7749, 0.1496, 0.5043], ["Si", 0.0022, 0.1617, 0.2692], ["O", 0.9548, 0.2807, 0.5267], ["O", 0.7911, 0.7412, 0.1245], ["Ti", 0.139, 0.8437, 0.4192], ["Ti", 0.3446, 0.4473, 0.4106], ["O", 0.9495, 0.1175, 0.3834]]}, "structure_after_r2scan": {"lattice_angstrom": [[12.005, -0.026, 0.007], [-0.026, 12.168, 0.063], [0.007, 0.063, 11.936]], "sites_fractional": [["Si", 0.3323, 0.0581, 0.0444], ["O", 0.3328, 0.6316, 0.8273], ["O", 0.4553, 0.8527, 0.9448], ["Si", 0.909, 0.1567, 0.5023], ["O", 0.5824, 0.2969, 0.4076], ["O", 0.0569, 0.7212, 0.3773], ["O", 0.084, 0.8638, 0.0801], ["Ti", 0.6543, 0.677, 0.1763], ["O", 0.8593, 0.9514, 0.0594], ["O", 0.9023, 0.8006, 0.9096], ["O", 0.4747, 0.5079, 0.3876], ["O", 0.2986, 0.3851, 0.2774], ["O", 0.6076, 0.4922, 0.5619], ["O", 0.2848, 0.4187, 0.8471], ["Ti", 0.5306, 0.1832, 0.3167], ["Si", 0.2565, 0.728, 0.7709], ["Ti", 0.0979, 0.5783, 0.3767], ["O", 0.4885, 0.3409, 0.656], ["Si", 0.302, 0.5342, 0.9161], ["Ti", 0.0311, 0.3881, 0.5957], ["O", 0.8866, 0.1577, 0.9714], ["Si", 0.8687, 0.4877, 0.7982], ["Ti", 0.15, 0.977, 0.1617], ["O", 0.7215, 0.2936, 0.0469], ["O", 0.4298, 0.0454, 0.7618], ["O", 0.1633, 0.0511, 0.6905], ["O", 0.2859, 0.7297, 0.0835], ["Ti", 0.0277, 0.5269, 0.9732], ["O", 0.0183, 0.6669, 0.0544], ["O", 0.589, 0.1619, 0.6038], ["O", 0.6699, 0.7112, 0.5426], ["O", 0.6832, 0.0775, 0.0005], ["Ti", 0.2596, 0.2543, 0.2215], ["Ti", 0.4102, 0.8142, 0.082], ["O", 0.0286, 0.0592, 0.1856], ["Ti", 0.9066, 0.8095, 0.0587], ["O", 0.3274, 0.3117, 0.4918], ["O", 0.176, 0.2178, 0.859], ["O", 0.6264, 0.5583, 0.0935], ["Ti", 0.5787, 0.6151, 0.4624], ["Si", 0.8818, 0.8831, 0.8033], ["O", 0.3399, 0.2238, 0.7257], ["Si", 0.8101, 0.0461, 0.9727], ["Ti", 0.6047, 0.3285, 0.5531], ["Ti", 0.0509, 0.3682, 0.1806], ["Ti", 0.6837, 0.8271, 0.6322], ["O", 0.999, 0.9214, 0.7482], ["Ti", 0.151, 0.7351, 0.0129], ["O", 0.7067, 0.3448, 0.6689], ["O", 0.1731, 0.3381, 0.1079], ["Ti", 0.2576, 0.1084, 0.7928], ["Ti", 0.4973, 0.1867, 0.7366], ["Ti", 0.6433, 0.4693, 0.7201], ["O", 0.0636, 0.4955, 0.2602], ["Ti", 0.3296, 0.3586, 0.628], ["O", 0.836, 0.3861, 0.8783], ["O", 0.33, 0.4997, 0.5747], ["O", 0.9337, 0.2561, 0.1886], ["O", 0.0595, 0.4962, 0.4982], ["O", 0.4488, 0.116, 0.0348], ["O", 0.6451, 0.6428, 0.325], ["O", 0.816, 0.9898, 0.8485], ["O", 0.9556, 0.428, 0.0698], ["O", 0.1644, 0.7641, 0.8635], ["O", 0.0702, 0.4064, 0.8834], ["O", 0.9596, 0.0776, 0.5984], ["O", 0.5125, 0.3329, 0.0495], ["O", 0.25, 0.5808, 0.3973], ["O", 0.1619, 0.3544, 0.6835], ["O", 0.1832, 0.5701, 0.9741], ["Ti", 0.8566, 0.3004, 0.0085], ["O", 0.3326, 0.8345, 0.741], ["O", 0.5701, 0.8393, 0.7322], ["O", 0.2771, 0.0283, 0.9234], ["O", 0.5858, 0.0712, 0.4051], ["O", 0.5689, 0.4697, 0.8524], ["O", 0.6018, 0.1758, 0.1911], ["O", 0.9411, 0.5793, 0.8643], ["O", 0.5622, 0.2132, 0.8585], ["O", 0.3805, 0.1829, 0.28], ["O", 0.4546, 0.6848, 0.5237], ["O", 0.2681, 0.7896, 0.4576], ["O", 0.2336, 0.117, 0.1188], ["O", 0.7615, 0.5533, 0.7491], ["O", 0.9387, 0.4454, 0.6902], ["O", 0.6868, 0.962, 0.5648], ["Si", 0.0512, 0.9904, 0.6449], ["Ti", 0.5385, 0.4669, 0.0036], ["O", 0.3292, 0.9421, 0.1187], ["O", 0.3985, 0.5264, 0.0072], ["O", 0.1693, 0.9318, 0.3007], ["O", 0.5323, 0.7669, 0.1553], ["Ti", 0.3094, 0.6605, 0.5306], ["O", 0.2149, 0.6816, 0.652], ["Ti", 0.587, 0.1932, 0.0346], ["Si", 0.1709, 0.346, 0.8252], ["Ti", 0.4528, 0.8996, 0.7992], ["Si", 0.6593, 0.0822, 0.5174], ["O", 0.0814, 0.9122, 0.541], ["O", 0.8113, 0.8177, 0.7104], ["O", 0.1142, 0.2382, 0.2891], ["O", 0.7743, 0.1541, 0.5022], ["Si", 0.0003, 0.1635, 0.2614], ["O", 0.9588, 0.2789, 0.5241], ["O", 0.7909, 0.7389, 0.1281], ["Ti", 0.1378, 0.8423, 0.4211], ["Ti", 0.3455, 0.4504, 0.4061], ["O", 0.9471, 0.1206, 0.3773]]}, "run_times": ["r²SCAN and HSE06 on the channel's crystal in our DFT code (4 atoms): 11 s on 16 vCPUs (Intel Xeon).", "melt and quench of the insulator on the channel with PET-MAD, 10 runs (288 atoms): 928 to 2,780 s each on 16 vCPUs (AMD EPYC, Intel Xeon).", "r²SCAN relaxation of the stack in our DFT code, 10 runs (378 atoms): 370 to 605 s each on 16 vCPUs (AMD EPYC, Intel Xeon).", "melt, quench and vibrations of the glass with PET-MAD, on its energy's gradient, 6 runs (108 atoms): 2,874 to 3,163 s each on 4 vCPUs (Intel Xeon).", "r²SCAN relaxation of the glass in our DFT code, 6 runs (108 atoms): 190 to 304 s each on 16 vCPUs (AMD EPYC).", "levels of the glass in our DFT code, once with HSE06 and twice with dielectric-dependent PBE0, 6 runs (108 atoms): 334 to 1,108 s each on 16 vCPUs (AMD EPYC, Intel Xeon)."]}